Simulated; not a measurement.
{"formula": "CaEuPBr", "space_group": "R3m", "property": "magnetic ordering temperature, exchange couplings and magnons", "method": {"name": "r²SCAN+U (U = 5.4 eV on Eu) linear response, with a classical Monte Carlo", "program": "The DFT code and UppASD 6.0.2"}, "notes": ["These values belong to the calculated collinear order, which may well not be the real one, and another order would have others.", "The spins are turned slightly, with all the electrons free to relax, and the energy is mapped on E = −Σ J e·e over pairs of unit vectors, so a positive J favours parallel spins.", "The Curie–Weiss temperature is much rougher than an ordering temperature, and can have the wrong sign where couplings compete.", "A coupling's neighbours are the number of such pairs that an atom of its first site has, on average.", "The remaining notes are on the crystal's structure and ground state.", "r²SCAN can make the volume of a compound of divalent Eu 5% too small."], "caution": "Some of these results are doubtful; see the notes after them.", "values": {"curie_temperature_K": 5.5, "mean_field_temperature_K": 11, "curie_weiss_temperature_K": 11, "model_keeps_the_order": true, "magnon_bandwidth_meV": 1.2, "spin_wave_stiffness_meV_Å2": 1.1, "exchange_stiffness_pJ_per_m": 0.03, "mean_spins_with_what_they_induce_μB": {"Eu": 7.0}, "chief_couplings": [{"pair": "Eu–Eu", "distance_Å": 4.25, "neighbours": 6, "J_meV": 0.48}, {"pair": "Eu–Eu", "distance_Å": 8.5, "neighbours": 6, "J_meV": -0.03}]}, "structure": {"cell": {"a": 4.25, "c": 21.191}, "sites": [["Ca", "3a", 0, 0, 0], ["Eu", "3a", 0, 0, 0.4736], ["P", "3a", 0, 0, 0.7343], ["Br", "3a", 0, 0, 0.239]], "relaxed_in": "r²SCAN+rVV10", "starting_structure": "a calculated one from the Open Quantum Materials Database"}, "ground_state": {"method": "r²SCAN+rVV10", "program": "dft", "energy_above_hull_meV_per_atom": 8, "magnetic_order": "ferromagnetic", "kind_of_order_is_decided_in_this_method": false}, "notes_on_the_results": {"notes": ["Europium's couplings are weak, so they can be sensitive to the PAW data, to the U, and to the orbitals on which that acts, which here are orthogonalised pseudo-atomic ones.", "In this calculation it is an insulator.", "All of one atom's couplings add up to: Eu +2.72 meV. The model fades them out between 7 and 14 Å, and each sum is of the faded ones, though the chief couplings are given whole.", "In the model this order is stable against every small turn, so no spiral, canting or other order lies lower.", "In one direction its order has next to no stiffness, since its layers or chains are hardly coupled or since couplings cancel, and a lone layer or chain of such spins never quite orders. So the Monte Carlo's figure is only an estimate: the temperature at which the order spreads across the finite sample that was simulated, or across one of its layers. Whether and where the real crystal orders would depend on its anisotropy and on quantum fluctuations, which are left out.", "The magnons are from linear spin-wave theory without anisotropy. Their stiffness is the geometric mean of three principal values that run from 0.15 to 2.9 meV Å².", "The response is on a k-mesh of 196 points, with a smearing of 0.05 eV.", "The remaining notes are on the crystal's structure and ground state.", "The magnetic order is undecided, since the lowest states are too close to rank with confidence.", "r²SCAN puts europium's filled 4f states too high, which often closes a gap, and then makes its magnetic order unreliable. In that functional the crystal's electrons nearly fill whole bands, so the real one may well be a semiconductor.", "r²SCAN+rVV10 can choose the wrong magnetic order in a metal."]}, "run_times": {"this_property": ["r²SCAN+U single point (4 atoms, 196 k-points, spin-polarised, light settings): 7 s on 4 vCPUs (Intel Xeon).", "r²SCAN+U single point with exchange couplings (4 atoms, 196 k-points, spin-polarised): 3.1 min on 4 vCPUs (Intel Xeon).", "UppASD, classical Heisenberg Monte Carlo temperature scan with the model's ground state and spin waves (1 spin and 45 couplings per cell, supercells of some thousands of spins): 2.5 min on 2 vCPUs (AMD EPYC).", "Together these used 18 vCPU-minutes."]}}